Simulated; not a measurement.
{"step": "CH2CC* → CH2C* + C*", "face": "Al₃Ti(110)", "about": "Part of a network of reactions for the thermal atomic layer deposition of Al3Ti on itself. The slab was cut from the crystal at rev-vdW-DF2's lattice (a = 3.833, c = 8.610 Å), and is 8.1 Å thick, with its lowest 57% of atoms held and Al outermost. In rev-vdW-DF2 it had the lowest surface energy of 23 endings of 9 low-index faces that aren't polar, each in its smallest cell, at chemical potentials midway between those of the film's equilibria with its two neighbouring solids. In rev-vdW-DF2's tests of this slab with Cl, CO and an adatom, a finer k-mesh than the energies' moved an energy of adsorption by up to 0.03 eV (1.9%), a wider cell (where the site was the same) by 0.007 eV (0.5%), and more held layers by 0.07 eV (4.5%), where the percentages are of those energies' mean size.", "method": "Plane-wave PAW DFT in our DFT code. rev-vdW-DF2 made the structures and vibrations, from starts that learned potentials proposed, and r²SCAN+rVV10, optB88-vdW and RPBE are single points on those structures. optB88-vdW is close kin to rev-vdW-DF2, so their agreement shows little, and RPBE has no dispersion, so it binds large fragments too weakly. A star marks what is adsorbed. Each fragment is alone in its cell on a clean face, where a film that grows is crowded and rough. Energies are electronic, with no zero-point energy unless they say so. The slab is Al66Ti18, with its lowest 48 atoms held, in a cell of 1.40 nm² by 25 Å, with a dipole correction. Its k-mesh is 2×2 shifted for structures and 3×3 shifted for energies, which are extrapolated from a Gaussian smearing of 0.2 eV. Each energy had a search for lower electronic states. rev-vdW-DF2's also tested for a magnet, and the other methods have spin only where it found one. Wavenumbers are with the slab held still, so by the reduced mass the stretch of a bond to one of its atoms is too low, by up to about half where that atom is much the lighter. Reactants and products are each at their lowest found, and apart, from runs that aren't among those timed here. Atoms count as bonded within 1.22 times the sum of their covalent radii plus 0.1 Å, and hollows of different stacking aren't told apart.", "search": "The learned potential PET-MAD began 18 scans and 40 guesses with the bonds half made, and refined the lowest, which it also tried at 24 other places. Another learned potential climbed from 32 copies of the lowest tops. DFT tried 2 of the lowest paths, and a lower one may exist. Moves between sites and conformers are taken to be faster than the step. One calculator jumped between all these structures, which is the likely cause of any warning on its trajectory's energy.", "known_errors": ["Against 15 barriers of small molecules on Ru, Rh, Ir and NiAl, derived from measurements (three are those of functionals that match molecular beams, one of them RPBE), the mean absolute error was 0.41 eV (46% of the mean size) in rev-vdW-DF2, 0.50 (55%) in r²SCAN+rVV10, 0.35 (39%) in optB88-vdW and 0.16 (18%) in RPBE. On average rev-vdW-DF2 put the 7 from the gas 0.56 eV (77%) too low, the 5 splittings on the surface 0.29 eV (31%) too low and the 3 recombinations 0.28 eV (22%) too high. In rev-vdW-DF2, 29 differences between them of over 0.2 eV (0.87 on average) were 58% off, and 86% had the right sign. So rev-vdW-DF2 missed our pass mark (0.2 eV and 25%, with differences under 50% off and 85% right in sign). RPBE met it. Trends between faces are barely tested. No measured case had a halogen, a precursor or a large ligand, or was on Mo or a silicide.", "A random 162 steps were searched again on PET-MAD alone, about three times as hard and from another seed. In rev-vdW-DF2 its top was over 0.1 eV lower (about 14% of a typical barrier) in 24, and that much higher in 11. Only 10 of the lower ones were converged saddles that lead to the products, and those were at most 0.5 eV lower.", "As a test of the program alone, VASP made r²SCAN+rVV10 single points on the same structures for 1099 steps of smaller fragments without spin. Its barriers differed from our DFT code's by a mean 0.004 eV (0.6% of their mean size), and by at most 0.03."], "outcome": "The top is a saddle that was converged on DFT's forces, with a negative curvature along its mode. DFT relaxations from its two sides gave the structures before and after it. Those could stop at 0.05 eV/Å, so either may be a shelf and no true minimum.", "top_above_the_reactants_eV": {"rev-vdW-DF2": 1.05, "r²SCAN+rVV10": 1.11, "optB88-vdW": 0.97, "RPBE": 1.16, "range": "0.19 eV, 18% of their mean size (0.14 eV without RPBE)"}, "reaction_energy_eV": {"rev-vdW-DF2": 0.49, "r²SCAN+rVV10": 0.52, "optB88-vdW": 0.41, "RPBE": 0.66, "range": "0.25 eV, 48% of their mean size (0.11 eV without RPBE)", "signs": "agree"}, "rates": {"about": "By transition-state theory, at kT/h over the highest in free energy of the top and the two sides, with no tunnelling, diffusion or count of equivalent paths. Where two fragments meet, a constant is per site, and is to be multiplied by both coverages. The adsorbate's atoms vibrate harmonically on a rigid slab, with imaginary modes and those under 50 cm⁻¹ raised to that, which understates the entropy of what is loosely bound.", "°C": [200, 300, 400], "forward": {"rev-vdW-DF2_zero_point_change_to_the_top_eV": -0.03, "rev-vdW-DF2_prefactor_over_the_top_at_300_°C_per_s": "3.7e+12", "log10_rate_constant_per_s": {"rev-vdW-DF2": [1.7, 3.6, 4.9], "r²SCAN+rVV10": [1.0, 3.1, 4.5], "optB88-vdW": [2.6, 4.4, 5.6], "RPBE": [0.5, 2.7, 4.1], "range": [2.1, 1.7, 1.5], "range_without_RPBE": [1.6, 1.3, 1.1]}}, "backward": {"rev-vdW-DF2_zero_point_change_to_the_top_eV": -0.02, "rev-vdW-DF2_prefactor_over_the_top_at_300_°C_per_s": "5.4e+12", "log10_rate_constant_per_s": {"rev-vdW-DF2": [6.9, 7.9, 8.7], "r²SCAN+rVV10": [6.6, 7.7, 8.4], "optB88-vdW": [7.0, 8.0, 8.7], "RPBE": [7.6, 8.5, 9.2], "range": [1.0, 0.8, 0.8], "range_without_RPBE": [0.4, 0.3, 0.3]}}}, "in_rev-vdW-DF2": {"apart": {"CH2CC*": "C to 2 Al and 1 Ti (×2); C to 1 Al", "C*": "C to 3 Al and 1 Ti", "CH2C*": "C to 2 Al and 1 Ti; C to 1 Ti"}, "along_the_path": {"before": {"eV_against_the_top_on_the_structures_mesh": -1.07, "parting_C1–C2_Å": 1.39, "bonded": "C to 2 Al and 1 Ti (×2); C to 1 Al"}, "top": {"eV_against_the_top_on_the_structures_mesh": 0.0, "parting_C1–C2_Å": 2.22, "bonded": "C to 2 Al and 1 Ti (×2); C to 1 Al"}, "after": {"eV_against_the_top_on_the_structures_mesh": -0.03, "parting_C1–C2_Å": 2.54, "bonded": "C to 2 Al and 1 Ti (×2); C to 1 Al"}}, "at_the_top": {"bonds_to_the_slab_Å": {"C1–Al(s)": [1.93, 1.94], "C1–Ti(s)": [1.93], "C2–Al(s)": [2.0, 2.08], "C2–Ti(s)": [2.12], "C3–Al(s)": [2.17]}, "own_bonds_Å": {"C2–C3": 1.41, "C3–H4": 1.1, "C3–H5": 1.1}, "bader_charge_e": -3.51, "bader_charges_e": {"C1": -1.93, "C2": -1.28, "C3": -0.35, "H4": 0.03, "H5": 0.03}, "work_function_eV": {"clean": 4.3, "with_it": 4.19}, "d_band_centre_of_the_bonded_atoms_when_clean_eV": 1.23, "largest_move_of_a_slab_atom_Å": 0.32, "wavenumbers_cm-1": "190 197 259 336 410 481 564 603 610 814 1002 1240 1425 2940 3032", "structure_Å": "C1 0.00 0.00 0.45; C2 0.02 -2.20 0.79; C3 0.80 -2.48 1.93; H4 0.46 -3.14 2.73; H5 1.61 -1.78 2.21; Ti(s) 0.06 -1.18 -1.07; Al(s) 1.53 1.14 0.13; Al(s) -1.47 1.21 0.16; Al(s) -1.44 -3.38 0.09; Al(s) 1.56 -3.44 0.13"}}, "doubts": ["Some of these results are doubtful; see the notes after them."], "notes_on_the_results": {"doubts": ["On a rigid slab the saddle has no imaginary mode, so its lowest one is left out of the rates."]}, "run_times": ["a search for a fragment's poses with the learned potential PET-MAD (89 atoms): 584 s on 16 vCPUs (Intel Xeon).", "a search for a step's saddles with the learned potential PET-MAD (89 atoms): 931 s on 16 vCPUs (AMD EPYC).", "rev-vdW-DF2 search for a saddle and its ends in our DFT code, with the learned potential PET-MAD choosing the steps (89 atoms): 880 s on 16 vCPUs (Intel Xeon).", "rev-vdW-DF2 relaxation of a slab in our DFT code (84 atoms): 22 s on 16 vCPUs (AMD EPYC).", "rev-vdW-DF2 single point on a slab in our DFT code, with a search for lower electronic states, 3 runs (84 to 89 atoms): 16 to 470 s each on 16 vCPUs (AMD EPYC, Intel Xeon).", "r²SCAN+rVV10 single point on a slab in our DFT code, with a search for lower electronic states, 2 runs (84 to 89 atoms): 87 to 140 s each on 16 vCPUs (AMD EPYC).", "optB88-vdW single point on a slab in our DFT code, with a search for lower electronic states, 2 runs (84 to 89 atoms): 23 to 96 s each on 16 vCPUs (AMD EPYC, Intel Xeon).", "RPBE single point on a slab in our DFT code, with a search for lower electronic states, 2 runs (84 to 89 atoms): 21 to 35 s each on 16 vCPUs (AMD EPYC).", "searches for saddles and their ends with a learned potential, and not DFT (89 atoms): 20 s on one shared H100.", "rev-vdW-DF2 force constants of an adsorbate by finite differences in our DFT code (89 atoms): 333 s on 16 vCPUs (AMD EPYC)."]}